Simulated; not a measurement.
{"formula": "Rh6Sn4B", "space_group": "P6_3/mmc", "property": "orbital make-up of the electronic states", "method": {"name": "r²SCAN, with Löwdin's projections of the states", "program": "our DFT code", "known_error": "In our tests on 61 crystals, our DFT code and VASP agreed within 0.05 eV on a centre and 1 point on a share nine times in ten, but another choice of orbitals often changes a share by 10 to 60% of itself, and typically moves a centre by 0.1 eV, or by 0.3 for an early metal's d and 0.7 for a metal's p."}, "notes": ["Our DFT code projects the states on free atoms' orbitals, made orthogonal by Löwdin's method, and our own script averages over energy, so counts and shares are approximate.", "A shell's centre is the mean energy of the middle 80% of its filled states, over all its element's atoms, and its marks are the means around their 10% and 90% points. Its count includes its share of the bonds, so a formally empty shell has one too.", "Energies are from the Fermi level, and states are counted down to −12 eV, or −17 for Sn 5s, Sn 5p and B 2p. A shell may have gaps between its marks, so its centre is a mean and needn't be a level. Weight in a distant band can pull a mark far out, and the centre too.", "Densities of states are of both spins, and are converged to about 5%, except beside narrow peaks and in dips. Those at the Fermi level are averaged over about 0.1 eV, so beside a steep edge they take in its tail.", "The rest of the states lies in shells that aren't named, such as most elements' outer s, or in no orbital, as between the atoms. Most metals' empty p shells aren't projected on, so their neighbours' counts and shares take in part of that weight.", "These states are calculated without spin–orbit coupling, which would split Sn 5p."], "values": {"filled_shells": {"Rh 4d": {"electrons_per_atom": 8.4, "centre_eV": -2.79, "lower_mark_eV": -5.4, "upper_mark_eV": -1.0}, "Sn 5s": {"electrons_per_atom": 1.4, "centre_eV": -8.02, "lower_mark_eV": -9.6, "upper_mark_eV": -3.4}, "Sn 5p": {"electrons_per_atom": 2.4, "centre_eV": -3.75, "lower_mark_eV": -6.6, "upper_mark_eV": -1.4}, "B 2p": {"electrons_per_atom": 2.3, "centre_eV": -5.14, "lower_mark_eV": -7.0, "upper_mark_eV": -2.1}}, "states_at_the_fermi_level_per_eV_per_atom": 0.22, "mean_states_per_eV_per_atom_in_ranges_from_the_fermi_level": {"−1.5 to 0 eV": 0.88, "−0.3 to 0 eV": 0.26, "0 to 0.3 eV": 0.15, "0 to 1.5 eV": 0.44}, "shares_at_the_fermi_level_percent": {"Rh 4d": 55, "Sn 5p": 30, "B 2p": 5, "Sn 5s": 4, "the rest": 7}, "states_at_the_fermi_level_per_eV_per_atom_of_its_element": {"Rh 4d": 0.22, "Sn 5s": 0.023, "Sn 5p": 0.18, "B 2p": 0.11}}, "structure": {"cell": {"a": 5.614, "c": 13.752}, "sites": [["Rh", "12k", 0.1679, 0.3358, 0.0936], ["Sn", "2b", 0, 0, 0.25], ["Sn", "2c", "1/3", "2/3", 0.25], ["Sn", "4f", "1/3", "2/3", 0.5759], ["B", "2a", 0, 0, 0]], "relaxed_in": "r²SCAN", "starting_structure": "a measured one from the Crystallography Open Database"}, "ground_state": {"method": "r²SCAN", "program": "our DFT code", "energy_above_hull_meV_per_atom": 0, "magnetic_order": "none"}, "notes_on_the_results": {"notes": ["Within 1.5 eV of the Fermi level the density of states, per eV and atom and averaged over about 0.1 eV, is highest (1.72) at −1.05 eV. It stays above half of that from −2.23 to −0.73 eV, which reaches beyond those 1.5 eV. Within 1.5 eV of the Fermi level it is lowest (0.13) at +0.20 eV."]}, "run_times": {"this_property": ["Our DFT code, r²SCAN single point with density of states (22 atoms, 147 k-points, 980-point k-mesh for the density of states): 38 s on 16 vCPUs (AMD EPYC)."]}}